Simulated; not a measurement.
{"title": "On Mo(110) with an adatom, one Mo atom takes 3 CO", "sort": "ligands on a metal's adatom", "process": "A model of a step in thermal atomic layer etching. Materials and reagents are varied systematically, so this pair needn't be a known or workable etch.", "surface": "Mo(110) with an adatom. The reacting atom is the added Mo. It starts with 4 Mo as neighbours.", "notation": "Each energy is that of its equation's right side less the left, so it's negative where energy is released. What isn't in square brackets is a gas.", "series": [{"series": "On metals with an adatom, a metal atom takes 3 CO", "what_changes": "the surface", "here": "Mo(110) with an adatom"}, {"series": "On a body-centred cubic metal's (110) face with an adatom, a metal atom takes 3 CO", "what_changes": "the metal", "here": "Mo"}, {"series": "On Mo(110) with an adatom, one Mo atom takes one CO after another", "what_changes": "their number", "here": 3}], "method": {"slab": "The slab was cut from the crystal at r²SCAN+rVV10's lattice, with 3 atomic layers, of which the lowest is held at the bulk's places. One further atom sits where the crystal would go on. For this record DFT relaxed all but the 25 held atoms of the slab's 76 (Mo₇₆), in a periodic cell of 15.72 by 13.61 Å at 55° (1.75 nm²) that is 25 Å high.", "dft": "Plane-wave PAW DFT in our DFT code, with a cutoff of 570 eV (around which the plane waves fade out), a 3×3 mesh of k-points centred on Γ, Gaussian smearing of 0.1 eV and a dipole correction. Each gas is one molecule in a box, at the same cutoff. Structures were converged on r²SCAN+rVV10's own forces, to 0.03 eV/Å unless a doubt says otherwise, by our optimiser, in which a learned potential only chooses the next point. Each energy is then a single point with a search for lower electronic states, magnetic ones included. The values in rev-vdW-DF2 and RPBE are such single points on r²SCAN+rVV10's structures, and not those methods' own minima or saddles. RPBE has no dispersion term, so can put a state that dispersion binds, as it does a large adsorbed molecule, far too high.", "search": "Each changed surface was searched with the potential PET-MAD-S 1.6, learned from r²SCAN without spin, with D3(BJ) added, in 144 relaxations from random starts, short hot dynamics and ligands placed anew. The lowest forms were then annealed and ranked again by a second learned potential, for further starts. Only forms in which every ligand is whole and bonded to the reacting atom, and no other metal atom has moved by over 1.6 Å, were counted. Each ligand also had to be no more than 0.3 Å further from the adatom than from the terrace, unless DFT left it with a short bond to the adatom. Molecules' shapes and spins were searched with the learned potential OrbMol-v2. DFT relaxed the lowest one or few of each, and its own lowest is given. A lower form may exist.", "crystal": "The bulk crystal is Mo in the space group Im-3m, relaxed in r²SCAN+rVV10, with a 21×21×21 mesh of k-points."}, "known_errors": ["This sort of step hasn't been checked against measurements on surfaces.", "A search with twice the effort and another seed led DFT to a form of one of the changed surfaces over 0.1 eV lower in 11 of 46 repeated cases (by up to 1.33 eV). Those repeats were made without any deeper search. On halides, slabs with 1.5 to 2.1 times the atoms changed 12 cases' energies by 0.076 eV on average (2.1% of their mean size), and by at most 0.22. VASP, on the same structures and where it found the same total moments, changed 26 cases' energies by 0.035 eV on average (1.3% of their mean size), and by at most 0.18. A finer k-mesh changed 24 cases' energies by 0.007 eV on average (0.2% of their mean size), and by at most 0.08.", "Molecules and crystals passed our check of the changes between like cases, against measured or tabulated enthalpies, which include the vibrations that these energies lack. r²SCAN+rVV10's mean errors, with their shares of the enthalpies' mean size, were 0.17 eV (5%) for 19 sublimations of halides, 0.10 eV (9%) for 13 gaseous dimers and adducts, 0.31 eV (33%) for 9 gas reactions that each exchange two to four F for Cl (half of it from InF₃ alone) and 0.33 eV (35%) for 4 reactions that form gaseous acetylacetonates. In the first two groups its values mostly lie above the enthalpies. On r²SCAN+rVV10's structures the four shares were 4, 8, 50 and 52% in HSE06-D3(BJ); 11, 10, 39 and 46% in rev-vdW-DF2; 43, 42, 41 and 53% in RPBE; 4, 5, 35 and 24% in ωB97M-V.", "No carbonyl was checked against measurements, and these methods may all bind CO far too strongly. The hybrids bind two CO to gaseous CoCl₂, NiCl₂ and CuCl 24 to 59% more weakly than r²SCAN+rVV10 does.", "Energies are electronic ones, extrapolated to no smearing, with no zero-point, thermal or entropy terms and no spin–orbit coupling. They hold for this slab and coverage, and the slab's size wasn't varied for this case.", "These are differences between minima. No barrier was calculated, nor any decomposition of the ligands, and each gas is the one written molecule, though some would condense or form larger ones."], "values": [{"quantity": "energy to take up the last ligand", "definition": "[the surface with 2 CO on its Mo atom] + CO → [the surface with 3 CO on its Mo atom]", "eV": {"r²SCAN+rVV10": -2.16, "rev-vdW-DF2": -2.0, "RPBE": -1.38}, "agreement": "The 2 methods with dispersion agree on the sign, and span 0.16 eV, or 7% of r²SCAN+rVV10's value. RPBE, without dispersion, has the same sign as r²SCAN+rVV10."}, {"quantity": "energy for the atom to leave with its ligands", "definition": "[the surface with 3 CO on its Mo atom] → [the surface without its Mo atom] + Mo(CO)₃", "eV": {"r²SCAN+rVV10": 6.96, "rev-vdW-DF2": 6.41, "RPBE": 4.29}, "agreement": "The 2 methods with dispersion agree on the sign, and span 0.55 eV, or 8% of r²SCAN+rVV10's value. RPBE, without dispersion, has the same sign as r²SCAN+rVV10."}, {"quantity": "energy of the whole removal from this site", "definition": "[the starting surface] + 3 CO → [the surface without its Mo atom] + Mo(CO)₃", "eV": {"r²SCAN+rVV10": -0.72, "rev-vdW-DF2": -0.63, "RPBE": -0.81}, "agreement": "The 2 methods with dispersion agree on the sign, and span 0.09 eV, or 12% of r²SCAN+rVV10's value. RPBE, without dispersion, has the same sign as r²SCAN+rVV10."}, {"quantity": "energy of the whole removal from the bulk crystal", "definition": "[one Mo atom's share of the bulk crystal] + 3 CO → Mo(CO)₃", "eV": {"r²SCAN+rVV10": 0.22, "rev-vdW-DF2": 0.25, "RPBE": -0.04}, "agreement": "The 2 methods with dispersion agree on the sign, and span 0.03 eV, or 14% of r²SCAN+rVV10's value. RPBE, without dispersion, has the opposite sign to r²SCAN+rVV10."}], "notes": ["With 2 CO, a ligand lies over 0.3 Å nearer to a terrace atom than to the adatom, but still has a bond to both.", "In the surface with 2 CO on its Mo atom one CO has a Bader charge of -1.3, so the surface has reduced it, and it's no longer a plain neutral donor.", "With 2 CO, a CO is bound side-on, by its O too.", "In the search for the surface with 3 CO on its Mo atom, the learned potential met a form 0.35 eV below its own lowest, in which a ligand lay over 0.3 Å nearer to a terrace atom than to the reacting one, and which DFT didn't calculate. That form was passed over, so the state may be metastable.", "With 3 CO, a ligand lies over 0.3 Å nearer to a terrace atom than to the adatom, but still has a bond to both.", "In the surface with 3 CO on its Mo atom one CO has a Bader charge of -1.4, so the surface has reduced it, and it's no longer a plain neutral donor.", "With 3 CO, a CO is bound side-on, by its O too."], "states": {"about": "All of these are r²SCAN+rVV10's, unless a key names another method. An atom's number is its place in the cell, and a bonded neighbour is any atom within about 1.3 times the sum of the covalent radii. Where a molecule has no bound empty level, its LUMO is a state of its box. A d band's centre is taken from 10 eV below the Fermi level to 5 eV above. The dipole is the whole cell's, and is positive where its positive end is on top. Numbers differ from state to state. Positions are those of the reacting atom, its ligands and their bonded neighbours, or of the atoms around a vacancy, with the vacuum along +z.", "each": [{"state": "the starting surface", "formula": "Mo₇₆", "bonded_neighbours_Å": {"Mo76": "Mo63 2.39, Mo64 2.39, Mo68 2.76, Mo59 2.76"}, "bonds_that_tie_it_to_the_surface_Å": {"Mo76": [2.39, 2.39, 2.76, 2.76]}, "bader_charges_e": {"Mo76": -0.08}, "work_function_eV": 4.55, "d_band_centres_from_the_fermi_level_eV": {"Mo76": -0.06}, "dipole_e_Å": 0.25, "positions_Å": "Mo59 11.00 2.27 10.39; Mo63 9.42 4.45 10.30; Mo64 12.59 4.45 10.30; Mo68 11.00 6.63 10.39; Mo76 11.00 4.45 12.09"}, {"state": "the surface with 2 CO on its Mo atom", "formula": "Mo₇₆C₂O₂", "other_starts_relaxed_by_dft_lie_higher_by_eV": [0.34, 0.34, 0.37, 0.4], "bonded_neighbours_Å": {"Mo76": "C79 2.02, C77 2.47, O78 2.06, Mo64 2.48, Mo63 2.48, Mo68 2.95, Mo59 2.96"}, "bonds_that_tie_it_to_the_surface_Å": {"Mo76": [2.48, 2.48, 2.95, 2.96]}, "ligands'_bonds_to_metal_atoms_Å": ["CO: C77–Mo59 2.24, C77–Mo60 2.07, C77–Mo64 2.38, C77–Mo76 2.47, O78–Mo76 2.06", "CO: C79–Mo63 2.33, C79–Mo67 2.53, C79–Mo68 2.15, C79–Mo76 2.02, O80–Mo67 2.15"], "rise_from_its_starting_place_Å": 0.14, "bader_charges_e": {"Mo76": 0.71, "C77": -0.06, "C79": -0.17, "sum over the ligands": -2.55}, "work_function_eV": 4.76, "d_band_centres_from_the_fermi_level_eV": {"Mo76": -0.34}, "dipole_e_Å": 0.03}, {"state": "the surface with 3 CO on its Mo atom", "formula": "Mo₇₆C₃O₃", "other_starts_relaxed_by_dft_lie_higher_by_eV": [0.06, 0.07, 0.11, 0.29], "bonded_neighbours_Å": {"Mo76": "C81 2.07, C79 2.13, C77 2.46, O78 2.10, Mo64 2.56, Mo63 2.56, Mo59 2.91, Mo68 3.03"}, "bonds_that_tie_it_to_the_surface_Å": {"Mo76": [2.56, 2.56, 2.91, 3.03]}, "ligands'_bonds_to_metal_atoms_Å": ["CO: C77–Mo59 2.59, C77–Mo60 2.02, C77–Mo64 2.34, C77–Mo76 2.46, O78–Mo76 2.10", "CO: C79–Mo58 2.27, C79–Mo59 2.09, C79–Mo63 2.29, C79–Mo76 2.13, O80–Mo58 2.10", "CO: C81–Mo63 2.24, C81–Mo67 2.48, C81–Mo68 2.13, C81–Mo76 2.07, O82–Mo67 2.14"], "rise_from_its_starting_place_Å": 0.19, "bader_charges_e": {"Mo76": 0.98, "C77": 0.13, "C79": -0.09, "C81": -0.23, "sum over the ligands": -3.65}, "work_function_eV": 4.8, "d_band_centres_from_the_fermi_level_eV": {"Mo76": -0.5}, "dipole_e_Å": -0.01, "positions_Å": "Mo58 7.88 2.22 10.46; Mo59 10.98 2.20 10.34; Mo60 14.07 2.26 10.44; Mo63 9.38 4.46 10.27; Mo64 12.56 4.48 10.29; Mo67 7.88 6.66 10.38; Mo68 11.09 6.69 10.33; Mo72 9.44 8.92 10.39; Mo76 10.96 4.37 12.28; C77 12.89 2.88 11.96; O78 12.40 3.09 13.10; C79 9.61 2.79 11.81; O80 8.58 2.31 12.44; C81 9.76 6.00 11.85; O82 9.13 7.18 12.04"}, {"state": "CO", "formula": "CO", "bader_charges_e": {"C1": 1.21}}, {"state": "the surface without its Mo atom", "formula": "Mo₇₅", "work_function_eV": 4.85, "dipole_e_Å": 0.0}, {"state": "Mo(CO)₃", "formula": "MoC₃O₃", "other_starts_relaxed_by_dft_lie_higher_by_eV": [1.16, 1.21], "bonded_neighbours_Å": {"Mo1": "C2 1.89, C6 1.89, C4 1.89"}, "bader_charges_e": {"Mo1": 1.11, "C2": 0.82, "C4": 0.82, "C6": 0.82}, "homo_lumo_gap_eV": {"r²SCAN+rVV10": 2.79}, "positions_Å": "Mo1 7.37 8.65 9.38; C2 6.62 8.61 7.64; O3 6.18 8.58 6.57; C4 8.87 9.50 8.58; O5 9.79 9.99 8.07; C6 8.20 7.01 8.92; O7 8.72 6.02 8.61"}]}, "run_times": ["r²SCAN+rVV10 relaxation in our DFT code, with the learned potential PET-MAD choosing the steps, 12 runs (76 to 82 atoms): 591 to 8,150 s each on 32 vCPUs (AMD EPYC, Intel Xeon).", "r²SCAN+rVV10 single point in our DFT code, with a search for lower electronic states, 11 runs (76 to 82 atoms): 503 to 1,167 s each on 32 vCPUs (AMD EPYC, Intel Xeon).", "rev-vdW-DF2 single point in our DFT code, with a search for lower electronic states, 2 runs (75 to 76 atoms): 564 to 715 s each on 16 vCPUs (AMD EPYC).", "RPBE single point in our DFT code, with a search for lower electronic states, 2 runs (75 to 76 atoms): 452 to 505 s each on 16 vCPUs (AMD EPYC, Intel Xeon).", "search for low forms with the learned potential PET-MAD and D3(BJ), 4 runs (75 to 82 atoms): 804 to 1,546 s each on 16 vCPUs (AMD EPYC).", "anneals by molecular dynamics, and relaxations with a learned potential, and not DFT, 3 runs (75 to 82 atoms): 69 to 123 s each on one shared H100.", "rev-vdW-DF2 single point in our DFT code, with a search for lower electronic states, 2 runs (80 to 82 atoms): 226 to 726 s each on 32 vCPUs (AMD EPYC, Intel Xeon).", "RPBE single point in our DFT code, with a search for lower electronic states, 2 runs (80 to 82 atoms): 228 to 230 s each on 32 vCPUs (AMD EPYC).", "search for a molecule's low forms with the learned potential OrbMol-v2, 2 runs (3 to 7 atoms): 7 to 45 s each on 8 vCPUs (AMD EPYC, Intel Xeon).", "r²SCAN+rVV10 relaxation of a molecule in our DFT code, with the learned potential OrbMol-v2 choosing the steps, 4 runs (2 to 7 atoms): 11 to 450 s each on 16 vCPUs (AMD EPYC).", "r²SCAN+rVV10 single point of a molecule in our DFT code, with a search for lower electronic states, 2 runs (2 to 7 atoms): 36 to 150 s each on 8 vCPUs (AMD EPYC).", "rev-vdW-DF2 single point of a molecule in our DFT code, with a search for lower electronic states, 2 runs (2 to 7 atoms): 18 to 59 s each on 8 vCPUs (AMD EPYC).", "RPBE single point of a molecule in our DFT code, with a search for lower electronic states, 2 runs (2 to 7 atoms): 11 to 33 s each on 8 vCPUs (AMD EPYC).", "r²SCAN+rVV10 relaxation in our DFT code, with the learned potential PET-MAD choosing the steps (75 atoms): 216 s on 16 vCPUs (AMD EPYC).", "r²SCAN+rVV10 single point in our DFT code, with a search for lower electronic states (75 atoms): 1,522 s on 16 vCPUs (Intel Xeon).", "r²SCAN+rVV10 single point of a molecule in our DFT code, with a search for lower electronic states, 2 runs (7 atoms): 136 to 173 s each on 16 vCPUs (AMD EPYC).", "r²SCAN+rVV10 single point of the bulk crystal in our DFT code, with a search for lower electronic states (1 atoms): 14 s on 16 vCPUs (AMD EPYC).", "rev-vdW-DF2 single point of the bulk crystal in our DFT code, with a search for lower electronic states (1 atoms): 10 s on 16 vCPUs (AMD EPYC).", "RPBE single point of the bulk crystal in our DFT code, with a search for lower electronic states (1 atoms): 9 s on 16 vCPUs (AMD EPYC)."]}